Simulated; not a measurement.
{"film": "CuAl2", "face": "θ-CuAl₂(001)", "precursor": "[Cu(iPr-amd)]2", "co_reactants": ["Al(CH3)3", "H2"], "abbreviations": {"HiPr-amd": "N,N'-diisopropylacetamidine, C8H18N2", "iPr-amd": "N,N'-diisopropylacetamidinate, C8H17N2"}, "about": "A calculated cycle of thermal atomic layer deposition (ALD), in growth on one face of the film itself, so it says nothing of nucleation on another material. Its values are calculated, and use a measurement only where they say so. The precursor and the process may never have been tried, and volatility wasn't calculated. * marks an adsorbed species, (g) a gas and (s) a solid. Formulas show which atoms are joined, and no multiple bonds.", "caveat": "In rev-vdW-DF2's tests of this slab with Cl, CO and an adatom, a finer k-mesh than the energies' moved an energy of adsorption by up to 0.07 eV (5.8%), a wider cell (where the site was the same) by 0.02 eV (1.8%), and more held layers by 0.10 eV (8.0%), where the percentages are of those energies' mean size. The film is taken to be this form of the crystal, though it may grow in another, or be amorphous.", "series": ["Thermal ALD on θ-CuAl₂(001) with Al(CH3)3 and then H2, in which the metal's precursor changes", "Thermal ALD on θ-CuAl₂(001) from [Cu(iPr-amd)]2, in which the co-reactant changes", "Thermal ALD from [Cu(iPr-amd)]2 and Al(CH3)3 and then H2, in which the film or its face changes"], "conditions": "[Cu(iPr-amd)]2 at 10 Pa for 2 s, then Al(CH3)3 at 100 Pa for 10 s, then H2 at 100 Pa for 10 s, each followed by 5 s in vacuum. Single Cu(iPr-amd) units are in equilibrium with larger molecules, which are taken to land as such units with no barrier. Single Al(CH3)3 units are in equilibrium with larger molecules, which are taken to land as such units with no barrier.", "method": {"slab": "The slab was cut from the crystal at rev-vdW-DF2's lattice (a = 6.044, c = 4.870 Å), and is 7.1 Å thick, with its lowest 55% of atoms held and Al outermost. In rev-vdW-DF2 it had the lowest surface energy of 29 endings of 9 low-index faces that aren't polar, each in its smallest cell, at chemical potentials midway between those of the film's equilibria with its two neighbouring solids.", "dft": "Plane-wave PAW DFT in our DFT code. Each adsorbed fragment and each step was calculated alone on a slab about 11 to 14 Å wide. Learned potentials proposed poses and paths, and rev-vdW-DF2 gave the structures and the adsorbates' harmonic vibrations. r²SCAN+rVV10, optB88-vdW and RPBE are single points on those. optB88-vdW is close kin to rev-vdW-DF2, so their agreement shows little. RPBE has no dispersion, and can leave a molecule unbound on those structures, which acts as a false barrier to its landing, so its kinetics means little for bulky precursors.", "network": "The steps were listed by rule: the loss of each ligand, the scissions of small fragments, chosen transfers of H and of ligands, and the ways to volatile products. A step outside that list may be faster. A metal complex or silane that any of our cycles doses is taken only in the pose in which it lands, even where a step makes it on the face. Some have a form that is lower by 0.2 to about 2 eV, so such a step can be far too slow. A larger ligand breaks down only by the one or two routes that a rough search with the learned potential PET-MAD found easiest, and takes H in one order. That choice matters: for one Ru precursor, adding other cycles' carbon fragments cut the growth 7 to 600 times, and the precursor's own deposition thousands of times. The co-reactant by itself runs on all this cycle's steps, which depend on the precursor's ligands, so its own deposit, and whether growth counts as self-limited, can differ greatly between cycles on one face.", "rates": "Harmonic transition-state theory, on the adsorbates' own modes less a saddle's lowest, with those under 50 cm⁻¹ raised to that, and ideal gases with their full entropy. There's no tunnelling, and equivalent paths count once. Diffusion and a molecule's landing in its adsorbed state are assumed to have no barrier. An atom joins or leaves a solid, with no barrier, as a bare adatom. On a flat face a lone one usually lies well above the solid, so the last ligand may leave more easily at a real step or island. A metal atom can also do so with one of the face's O, as at a kink, and in a further run with one halogen. Either can give etching, which may or may not be real. Where DFT's layers of a compound film's own elements, or of Al or Zn, gather into islands, atoms also pass straight between those and the solids, which can speed etching as well as growth, though a step's values are a lone adatom's. Other atoms first have to leave theirs.", "simulation": "Our own mean-field rate equations, with 15 sites a nm² and nothing fitted to measurements, ran from the clean face for up to 100 cycles. Residues can go on building up for thousands, so even a growth that isn't marked as still changing may later fall, or stop. By-products never return, one with a metal, Si or B but no C or H leaves no faster than its vapour pressure in that functional allows (where it isn't also a reactant, and the calculated solids and 100 Pa of O2 can make it up; RPBE's is often many powers of ten above the others', and can give false etching), and the face keeps its structure. In a cycle, residues stay on top and block the face, and a solid that their chemical potentials favour is only noted. The precursor was also run by itself, on the steps that all its cycles on this face share, and once more with its metal's carbides, nitrides, oxides and phosphides free to grow and one atomic layer of the film within reach. Any carbon of its own can also become graphite, with no barrier, in a third such run, and in no other. In those three its own O, and its N except on a nitride, are crowded as its other fragments are. No other solid has a surface of its own, so the model can miss the growth of an oxide that ends a real window. The cycles ended sooner only where they repeated exactly, or were very slow to integrate. Any others are marked as still changing if their deposit varied by over 5% plus 0.005 atoms a nm² in the last 30, unless they swing. A swing's mean can depend on the time steps. The metal and each calculated compound of the film's two elements can grow, with no barrier to nucleation or to mixing, though a bare metal atom reaches a compound only through its pure solid, and one atomic layer of the earlier film can react in each cycle, or in the whole of a reactant's run by itself. Many windows rest on that depth. Bare foreign adatoms that are under 1e-20 a site name no solid, unless the face also holds islands of them, or bare carbon chains.", "crowding": "A fragment's binding weakens as in DFT's layers of it, or of one with the same two or more atoms other than H, and steeply beyond the densest, which a small cell can make too sharp for a large ligand. Any other, and NH3, is raised by the layer's spreading pressure times its van der Waals footprint, and if it's volatile by at most its binding. Any attraction in DFT's layers is left out, unless single atoms gather into islands. A gas with a calculated vapour pressure counts as volatile above 1e-4 Pa, a sharp switch that can itself start or stop the growth. Only this cycle's own layers lend their curves, so another cycle on this face may crowd the same fragment differently. A molecule that may lie on top of the layer takes almost no room, so one that evaporates slowly can pile up past a layer. A metal complex's saddle is raised as its reactants are, and any other by the mean of its two sides. There are no hydrogen bonds between unlike species, so NH3 and H2O are hindered too much. In 5678 of our rev-vdW-DF2 calculations of a fragment or a saddle in a layer of another, made after this rule was chosen, the mean rise was 0.52 eV, and 0.80 eV by this rule, whose mean error was 0.50 eV (77% of the rises' mean size). 40% of those layers were of O, CO, Cl or F, and 75% on pure metals. A full layer can jam, since a step's products need their whole size in it, which can give a false lack of growth. Growth can be very sensitive to those sizes: making one residue 7% smaller cut one cycle's a hundredfold, and giving fragments that differ only in H their own sizes, in place of one, moved some onsets by over 200 K, in several functionals alike. The model also assumes that H crowds only H, that bare metal atoms crowd only each other, that a co-reactant's own O, N, halogen, Si, B, Al or Zn species crowd only each other (but for O beside a halide or oxide precursor), and that all the rest crowd each other. In DFT's layers those groups do crowd each other. The assumption stands in for a real layer's defects and for reactions on top of it, so the groups' amounts can add up to more than a real face holds. One further run has a single group. Where a layer was calculated in two cells, and its lone fragment binds more strongly in the wider one than in the narrower, that gain is left out, as is any smaller repulsion."}, "checks_against_measurements": ["This model missed our pass mark against published processes (70% of each outcome right, and temperatures within 50 K, better than guessing their median and 75% in order). So did an earlier version, whose cases guided its changes. It ran at its own doses, on flat faces, and is fitted to no case, but wasn't built blind to any. Growth counted, self-limited or not, at any temperature that the paper tried, unless one foreign solid stayed favoured. The figures are rev-vdW-DF2's. Its new cases are too few for a pass. Of 6 processes that grew the metal, it grew it in 3, but all of those are just old cases with one more dose. In 6 that grew an oxide or a nitride, it grew no metal, but nothing else either. For 7 precursors, its temperatures of decomposition were a mean 219 K from the published ones (42% of the absolute temperature; +162 K with its sign), or 120 K (23%; +40 K) if their carbon can become graphite, against 85 K for guessing their median. Many of the published ones are only upper bounds, and one is disputed. On the old cases, which are no test of the changes, it grew the metal in 19 of the 24 that did (RPBE in 4, and rev-vdW-DF2 in 2 if every adsorbate crowds every other), and wrongly in 3 of the 11 that didn't. It was off by 78 K (16%; +58 K) in 18 lowest reported temperatures of growth, against 47 K for guessing, and by 267 K (50%; +255 K) in 8 of decomposition, or 126 K (24%; +37 K) with graphite, against 86 K. Temperatures outside 50 to 650 °C count as those ends, and without graphite 9 of the 15 precursors didn't decompose below 650 °C. Most of the processes that grew the metal burn the ligands of Ru, Rh or Ir, and none confirms the model's growth from a chloride, or of a silicide or an aluminide.", "Against the tabulated enthalpies of 26 whole reactions of 12 precursors (halides, carbonyls and RuO₄), for each molecule of precursor, the mean absolute error was 1.57 eV (47% of the mean size) in rev-vdW-DF2, 1.59 (47%) in r²SCAN+rVV10, 1.94 (57%) in optB88-vdW and 1.76 (52%) in RPBE. Every one was too far uphill in every method, so the methods' spread doesn't show this error. VASP repeated three of them in all but RPBE, and was a further 0.05 to 0.36 eV uphill (2% to 13% of the error). In rev-vdW-DF2, 93 differences between them of over 0.3 eV (5.1 on average) were 15% off, and 95% had the right sign. So rev-vdW-DF2 missed our pass mark (0.5 eV and 15%). For 3 that burn two precursors' ligands, the mean absolute error was 5.53 eV (8.9% of the mean size) in rev-vdW-DF2, 4.46 (7.1%) in r²SCAN+rVV10, 5.67 (9.1%) in optB88-vdW and 4.88 (7.8%) in RPBE. So rev-vdW-DF2 missed our pass mark (the same).", "Against 15 barriers of small molecules on Ru, Rh, Ir and NiAl, derived from measurements (three are those of functionals that match molecular beams, one of them RPBE), the mean absolute error was 0.41 eV (46% of the mean size) in rev-vdW-DF2, 0.50 (55%) in r²SCAN+rVV10, 0.35 (39%) in optB88-vdW and 0.16 (18%) in RPBE. On average rev-vdW-DF2 put the 7 from the gas 0.56 eV (77%) too low, the 5 splittings on the surface 0.29 eV (31%) too low and the 3 recombinations 0.28 eV (22%) too high. In rev-vdW-DF2, 29 differences between them of over 0.2 eV (0.87 on average) were 58% off, and 86% had the right sign. So rev-vdW-DF2 missed our pass mark (0.2 eV and 25%, with differences under 50% off and 85% right in sign). RPBE met it. Trends between faces are barely tested. No measured case had a halogen, a precursor or a large ligand, or was on Mo or a silicide.", "Against 9 binding energies of H, O and small molecules on Ru, Rh and Ir, derived from measurements, the mean absolute error was 0.33 eV (29% of the mean size) in rev-vdW-DF2, 0.49 (43%) in r²SCAN+rVV10, 0.33 (29%) in optB88-vdW and 0.29 (25%) in RPBE. In rev-vdW-DF2, all of them were too strong. RPBE's error is mostly that of NH₃ and two alkanes, which it binds too weakly or not at all. In rev-vdW-DF2, 7 differences between them of over 0.2 eV (0.61 on average) were 25% off, and 100% had the right sign. So rev-vdW-DF2 missed our pass mark (0.2 eV and 25%, with differences under 50% off and 85% right in sign). Trends between faces are barely tested. No measured case had a halogen, a precursor or a large ligand, or was on Mo or a compound."], "this_network": {"fragments": 80, "steps": {"with a saddle": 116, "with no saddle on their lowest proposed path": 1}, "layers": 15}, "how_steps_are_given": "Each functional's list is the reaction energy and the barrier (electronic, in eV), and log10 of the rate constant per second at 200, 300 and 400 °C. All are for the bare face, and count from reactants that lie apart, so crowding changes them. A rate is the constant times each reactant's coverage, and a landing's is for one site at its dose's pressure. The bonds and the prefactor are rev-vdW-DF2's, and the prefactor goes with the electronic barrier at 300 °C. The lists of fastest steps rank only scissions, chosen transfers and desorption, and not additions or most other reverse steps, which may be faster.", "cycle": {"simulation": "rev-vdW-DF2's at 400 °C", "outcome": "the cycles deposit an excess of the co-reactant's metal, with solid AlN favoured", "route": "A closed route for one unit of film, which doesn't run at any useful rate. It's pieced together from the commonest steps in any of that simulation's cycles, with a preference for taking up a co-reactant and for ordinary by-products.", "net": {"reaction": "1/2 [Cu(iPr-amd)]2(g) + 3 Al(CH3)3(g) + 7/2 H2(g) → CuAl2(s) + Al(iPr-amd)(CH3)2(g) + 7 CH4(g)", "electronic energy, and free energy at 200, 300 and 400 °C with each gas at 1 bar, in eV": {"rev-vdW-DF2": [-7.23, -6.55, -6.54, -6.5], "r²SCAN+rVV10": [-7.79, -7.11, -7.1, -7.06], "optB88-vdW": [-6.84, -6.16, -6.15, -6.11], "RPBE": [-7.27, -6.6, -6.58, -6.55]}, "agreement": "The functionals agree on the sign at 300 °C, where they differ by up to 0.95 eV, or 14% of its mean size.", "by_other_methods": {"about": "Enthalpy at 298 K, partly from measurement. The gases and the solid's free atoms are in each method, in Gaussians, with rev-vdW-DF2's vibrations. The atoms condense by their elements' measured enthalpies of sublimation (CRC Handbook, 2000), and a compound forms from its elements in rev-vdW-DF2. It has no spin–orbit coupling, whose lowering of a heavy atom would put deposition further downhill. No rate or simulation uses it. Against the tabulated enthalpies of 12 reductions of gaseous halides and oxides by H₂, the mean absolute error was 0.46 eV (20% of the mean size) in ωB97M-V, 0.55 (23%) in ωB97M(2) and 0.35 (15%) in CCSD(T). So ωB97M-V missed our pass mark (0.5 eV and 15%). On the 26 reactions by which the slabs' methods were checked, the mean absolute error was 0.72 eV (21% of the mean size) in ωB97M-V, 0.85 (25%) in ωB97M(2) and 0.32 (9.4%) in CCSD(T). On the 3 that burn ligands, the mean absolute error was 1.68 eV (2.7% of the mean size) in ωB97M-V, 1.68 (2.7%) in ωB97M(2) and 0.32 (2.1%) in CCSD(T) (on the 1 that gave a value). No scored case had Rh or Ir.", "enthalpy_at_25_°C_eV": {"ωB97M-V": -6.43, "ωB97M(2)": -6.24}}}, "doses": [{"dose": "[Cu(iPr-amd)]2", "sum": "13/14 CuAl2(s) + 1/2 [Cu(iPr-amd)]2(g) → 3/14 Cu9Al4(s) + Al(iPr-amd)*", "steps": [{"step": "[Cu(iPr-amd)]2(g) → 2 Cu(iPr-amd)*", "times": "1/2", "rev-vdW-DF2": [-4.23, 0.0, 3.6, 3.6, 3.5], "r²SCAN+rVV10": [-4.42, 0.0, 3.6, 3.6, 3.5], "optB88-vdW": [-4.39, 0.0, 3.6, 3.6, 3.5], "RPBE": [-2.21, 0.0, 3.6, 3.6, 3.5]}, {"step": "Cu(iPr-amd)* → Cu* + iPr-amd*", "rev-vdW-DF2": [-0.09, 0.62, 5.9, 7.0, 7.8], "r²SCAN+rVV10": [-0.16, 0.74, 4.6, 6.0, 6.9], "optB88-vdW": [-0.16, 0.57, 6.4, 7.4, 8.2], "RPBE": [0.02, 4.2, 5.7, 6.7], "bonds_at_the_saddle": "Cu–N 2.91 Å", "log10_prefactor": 12.5}, {"step": "Cu* → Cu(s)", "reaction_energy_eV": {"rev-vdW-DF2": -0.4, "r²SCAN+rVV10": -0.4, "optB88-vdW": -0.36, "RPBE": -0.32}}, {"step": "9/14 CuAl2(s) → 1/14 Cu9Al4(s) + Al*", "times": "0.06173", "reaction_energy_eV": {"rev-vdW-DF2": 0.19, "r²SCAN+rVV10": 0.25, "optB88-vdW": 0.14, "RPBE": 0.15}}, {"step": "Al* + iPr-amd* → Al(iPr-amd)*", "note": "Its lowest proposed path had no saddle. Any further barrier is the height of a pose on that path over the lowest one.", "rev-vdW-DF2": [0.33, 4.9, 6.2, 7.1], "r²SCAN+rVV10": [0.2, 4.3, 5.7, 6.7], "optB88-vdW": [0.37, 0.75, 4.5, 5.9, 6.8], "RPBE": [0.84, 0.92, 2.8, 4.4, 5.6], "log10_prefactor": 12.5}, {"step": "4 Cu(s) + Al* → Cu4Al(s)", "times": "1/4", "reaction_energy_eV": {"rev-vdW-DF2": -0.63, "optB88-vdW": -0.58, "RPBE": -0.64}}, {"step": "9/7 Cu4Al(s) + Al* → 4/7 Cu9Al4(s)", "times": "0.1944", "reaction_energy_eV": {"rev-vdW-DF2": -0.9, "r²SCAN+rVV10": -1.09, "optB88-vdW": -0.78, "RPBE": -0.82}}, {"step": "2 CuAl2(s) → Cu2Al3(s) + Al*", "times": "4/9", "reaction_energy_eV": {"rev-vdW-DF2": 0.22, "r²SCAN+rVV10": 0.17, "optB88-vdW": 0.11, "RPBE": 0.2}}, {"step": "9/19 Cu2Al3(s) → 2/19 Cu9Al4(s) + Al*", "times": "0.9383", "reaction_energy_eV": {"rev-vdW-DF2": 0.17, "r²SCAN+rVV10": 0.29, "optB88-vdW": 0.15, "RPBE": 0.12}}]}, {"dose": "Al(CH3)3", "sum": "3/14 Cu9Al4(s) + Al(iPr-amd)* + 3 Al(CH3)3(g) + 7 CH* → 27/14 CuAl2(s) + Al(iPr-amd)(CH3)2(g) + 7 CH4(g) + 7/2 C2*", "steps": [{"step": "Al(CH3)3(g) → Al(CH3)3*", "times": "3", "rev-vdW-DF2": [-0.98, 0.0, 5.0, 4.9, 4.9], "r²SCAN+rVV10": [-1.14, 0.0, 5.0, 4.9, 4.9], "optB88-vdW": [-1.03, 0.0, 5.0, 4.9, 4.9], "RPBE": [-0.21, 0.0, 2.3, 2.1, 2.0]}, {"step": "Al(CH3)3* → Al(CH3)2* + CH3*", "times": "3", "rev-vdW-DF2": [-0.06, 0.16, 9.7, 10.0, 10.2], "r²SCAN+rVV10": [-0.05, 0.1, 10.4, 10.6, 10.7], "optB88-vdW": [-0.02, 0.23, 9.0, 9.4, 9.7], "RPBE": [-0.09, 0.29, 8.4, 8.9, 9.3], "bonds_at_the_saddle": "Al–C 2.66 Å", "log10_prefactor": 11.5}, {"step": "Al(CH3)2* → Al(CH3)* + CH3*", "times": "3", "rev-vdW-DF2": [-0.16, 0.08, 12.0, 12.1, 12.2], "r²SCAN+rVV10": [-0.07, 0.15, 11.3, 11.6, 11.8], "optB88-vdW": [-0.19, 0.06, 12.2, 12.3, 12.4], "RPBE": [-0.34, 0.05, 12.3, 12.4, 12.5], "bonds_at_the_saddle": "Al–C 2.68 Å", "log10_prefactor": 12.8}, {"step": "Al(CH3)* → Al* + CH3*", "times": "3", "rev-vdW-DF2": [-0.18, 0.32, 8.5, 9.1, 9.4], "r²SCAN+rVV10": [-0.04, 0.44, 7.2, 8.0, 8.5], "optB88-vdW": [-0.23, 0.31, 8.6, 9.1, 9.5], "RPBE": [-0.16, 0.45, 7.1, 7.9, 8.5], "bonds_at_the_saddle": "Al–C 2.38 Å", "log10_prefactor": 11.9}, {"step": "Al(iPr-amd)* + CH3* → Al(iPr-amd)(CH3)*", "rev-vdW-DF2": [-0.19, 0.51, 7.8, 8.9, 9.6], "r²SCAN+rVV10": [-0.36, 0.49, 8.0, 9.0, 9.7], "optB88-vdW": [-0.18, 0.53, 7.5, 8.7, 9.4], "RPBE": [0.02, 0.02, 11.9, 12.1, 12.2], "bonds_at_the_saddle": "Al–C 2.67 Å", "log10_prefactor": 13.4}, {"step": "Al(iPr-amd)(CH3)* + CH3* → Al(iPr-amd)(CH3)2*", "rev-vdW-DF2": [0.33, 0.65, 5.2, 6.5, 7.4], "r²SCAN+rVV10": [0.38, 0.75, 4.1, 5.6, 6.6], "optB88-vdW": [0.25, 0.66, 5.0, 6.4, 7.3], "RPBE": [0.47, 0.47, 6.8, 7.8, 8.4], "bonds_at_the_saddle": "Al–C 2.56 Å", "log10_prefactor": 12.2}, {"step": "Al(iPr-amd)(CH3)2* → Al(iPr-amd)(CH3)2(g)", "rev-vdW-DF2": [0.99, 0.99, 11.5, 13.1, 13.1], "r²SCAN+rVV10": [1.13, 1.13, 10.0, 12.1, 13.1], "optB88-vdW": [1.17, 1.17, 9.6, 11.7, 13.1], "RPBE": [-1.3, 0.0, 13.0, 13.1, 13.1], "log10_prefactor": 21.8}, {"step": "1/14 Cu9Al4(s) + Al* → 9/14 CuAl2(s)", "times": "3", "reaction_energy_eV": {"rev-vdW-DF2": -0.19, "r²SCAN+rVV10": -0.25, "optB88-vdW": -0.14, "RPBE": -0.15}}, {"step": "CH* → C* + H*", "times": "7/2", "rev-vdW-DF2": [1.11, 2.21, -8.6, -4.7, -2.0], "r²SCAN+rVV10": [1.32, 2.46, -11.2, -6.9, -3.9], "optB88-vdW": [1.06, 2.19, -8.4, -4.6, -1.9], "RPBE": [1.08, 2.26, -9.1, -5.2, -2.4], "bonds_at_the_saddle": "C–H 1.74 Å", "log10_prefactor": 14.7}, {"step": "CH* + C* → CHC*", "times": "7/2", "rev-vdW-DF2": [0.58, 1.51, -2.7, 0.1, 2.0], "r²SCAN+rVV10": [0.64, 1.53, -3.0, -0.2, 1.8], "optB88-vdW": [0.64, 1.6, -3.7, -0.7, 1.3], "RPBE": [0.66, 1.59, -3.6, -0.7, 1.4], "bonds_at_the_saddle": "C–C 2.09 Å", "log10_prefactor": 13.3}, {"step": "CHC* → C2* + H*", "times": "7/2", "rev-vdW-DF2": [0.29, 0.87, 5.2, 6.6, 7.7], "r²SCAN+rVV10": [0.36, 0.84, 5.5, 6.9, 7.9], "optB88-vdW": [0.25, 0.78, 6.1, 7.4, 8.3], "RPBE": [0.44, 0.94, 4.5, 6.0, 7.1], "bonds_at_the_saddle": "C–H 1.76 Å", "log10_prefactor": 14.3}, {"step": "CH3* + H* → CH4*", "times": "7", "rev-vdW-DF2": [-0.22, 1.21, -0.1, 2.1, 3.7], "r²SCAN+rVV10": [-0.29, 1.1, 1.1, 3.1, 4.5], "optB88-vdW": [-0.13, 1.36, -1.7, 0.9, 2.6], "RPBE": [-0.35, 1.26, -0.6, 1.7, 3.3], "bonds_at_the_saddle": "C–H 1.48 Å", "log10_prefactor": 12.8}, {"step": "CH4* → CH4(g)", "times": "7", "rev-vdW-DF2": [0.12, 0.12, 11.3, 11.4, 11.4], "r²SCAN+rVV10": [0.12, 0.12, 11.3, 11.4, 11.4], "optB88-vdW": [0.15, 0.15, 11.0, 11.1, 11.1], "RPBE": [-0.05, 0.0, 13.0, 12.8, 12.6], "log10_prefactor": 12.4}]}, {"dose": "H2", "sum": "7/2 H2(g) + 7/2 C2* → 7 CH*", "steps": [{"step": "H2(g) → H2*", "times": "7/2", "rev-vdW-DF2": [-0.05, 0.0, 5.8, 5.7, 5.7], "r²SCAN+rVV10": [-0.05, 0.0, 5.8, 5.7, 5.7], "optB88-vdW": [-0.06, 0.0, 5.8, 5.7, 5.7], "RPBE": [0.01, 0.01, 5.8, 5.7, 5.7]}, {"step": "H2* → 2 H*", "times": "7/2", "rev-vdW-DF2": [-0.13, 0.63, 3.9, 4.9, 5.5], "r²SCAN+rVV10": [-0.1, 0.56, 4.7, 5.5, 6.0], "optB88-vdW": [-0.22, 0.68, 3.5, 4.5, 5.2], "RPBE": [-0.07, 0.73, 2.8, 4.0, 4.7], "bonds_at_the_saddle": "H–H 1.10 Å", "log10_prefactor": 10.4}, {"step": "C2* + H* → CHC*", "times": "7/2", "rev-vdW-DF2": [-0.29, 0.58, 7.1, 8.2, 8.9], "r²SCAN+rVV10": [-0.36, 0.48, 8.1, 9.0, 9.7], "optB88-vdW": [-0.25, 0.53, 7.6, 8.6, 9.3], "RPBE": [-0.44, 0.5, 7.9, 8.8, 9.5], "bonds_at_the_saddle": "C–H 1.76 Å", "log10_prefactor": 13.3}, {"step": "CHC* → CH* + C*", "times": "7/2", "rev-vdW-DF2": [-0.58, 0.93, 3.5, 5.2, 6.4], "r²SCAN+rVV10": [-0.64, 0.9, 3.9, 5.5, 6.7], "optB88-vdW": [-0.64, 0.95, 3.3, 5.0, 6.2], "RPBE": [-0.66, 0.93, 3.5, 5.2, 6.4], "bonds_at_the_saddle": "C–C 2.09 Å", "log10_prefactor": 13.4}, {"step": "C* + H* → CH*", "times": "7/2", "rev-vdW-DF2": [-1.11, 1.1, 1.9, 3.8, 5.2], "r²SCAN+rVV10": [-1.32, 1.13, 1.5, 3.5, 4.9], "optB88-vdW": [-1.06, 1.13, 1.5, 3.5, 4.9], "RPBE": [-1.08, 1.18, 0.9, 3.1, 4.6], "bonds_at_the_saddle": "C–H 1.74 Å", "log10_prefactor": 13.5}]}]}, "competing_reactions": {"fastest_steps_of_each_reactant_and_ligand": {"Cu(iPr-amd)*": [{"step": "Cu(iPr-amd)* → Cu* + iPr-amd*", "values": "as above"}, {"step": "Cu(iPr-amd)* + H* → Cu* + HiPr-amd*", "note": "Its top is the highest of several saddles.", "rev-vdW-DF2": [0.07, 1.39, -1.6, 1.0, 2.8], "r²SCAN+rVV10": [-0.15, 1.38, -1.5, 1.0, 2.8], "optB88-vdW": [0.08, 1.51, -2.9, -0.1, 1.8], "RPBE": [0.6, 1.48, -2.5, 0.2, 2.1], "bonds_at_the_saddle": "Cu–N 2.03 Å, N–H 1.39 Å", "log10_prefactor": 13.2}, {"step": "Cu(iPr-amd)* → Cu(CH3CH(CH2)NC(CH3)NCH(CH3)CH3)* + H*", "rev-vdW-DF2": [0.21, 1.45, -1.5, 0.9, 2.6], "r²SCAN+rVV10": [0.29, 1.47, -1.6, 0.8, 2.5], "optB88-vdW": [0.12, 1.51, -2.1, 0.4, 2.2], "RPBE": [0.29, 1.59, -3.0, -0.3, 1.5], "bonds_at_the_saddle": "C–H 1.51 Å", "log10_prefactor": 13.7}, {"step": "Cu(iPr-amd)* → Cu(iPr-amd)(g)", "rev-vdW-DF2": [4.31, 4.31, -25.3, -17.5, -12.0], "r²SCAN+rVV10": [4.68, 4.68, -29.1, -20.6, -14.7], "optB88-vdW": [4.43, 4.43, -26.5, -18.5, -12.9], "RPBE": [2.87, 2.87, -9.9, -4.8, -1.2], "log10_prefactor": 20.5}], "Al(CH3)3*": [{"step": "Al(CH3)3* → Al(CH3)2* + CH3*", "values": "as above"}, {"step": "Al(CH3)3* → Al(CH3)3(g)", "rev-vdW-DF2": [0.98, 0.98, 7.4, 9.1, 10.2], "r²SCAN+rVV10": [1.14, 1.14, 5.8, 7.7, 9.1], "optB88-vdW": [1.03, 1.03, 6.9, 8.7, 9.9], "RPBE": [0.21, 0.21, 13.0, 13.1, 13.1], "log10_prefactor": 17.7}], "H2*": [{"step": "H2* → H2(g)", "rev-vdW-DF2": [0.05, 0.05, 11.3, 11.2, 11.2], "r²SCAN+rVV10": [0.05, 0.05, 11.3, 11.3, 11.2], "optB88-vdW": [0.06, 0.06, 11.2, 11.1, 11.1], "RPBE": [-0.01, 0.0, 12.0, 11.8, 11.6], "log10_prefactor": 11.7}, {"step": "H2* → 2 H*", "values": "as above"}], "iPr-amd*": [{"step": "iPr-amd* → CH3CH(CH3)NCCH3* + CH3CH(CH3)N*", "rev-vdW-DF2": [-1.0, 0.38, 9.0, 9.6, 10.0], "r²SCAN+rVV10": [-1.16, 0.38, 9.0, 9.6, 9.9], "optB88-vdW": [-1.08, 0.3, 9.9, 10.3, 10.6], "RPBE": [-0.88, 0.7, 5.6, 6.7, 7.5], "bonds_at_the_saddle": "C–N 1.96 Å", "log10_prefactor": 12.9}, {"step": "iPr-amd* → CH3CH(CH2)NC(CH3)NCH(CH3)CH3* + H*", "rev-vdW-DF2": [0.22, 1.39, -0.7, 1.6, 3.2], "r²SCAN+rVV10": [0.3, 1.4, -0.8, 1.5, 3.1], "optB88-vdW": [0.13, 1.44, -1.3, 1.1, 2.8], "RPBE": [0.27, 1.53, -2.2, 0.3, 2.1], "bonds_at_the_saddle": "C–H 1.56 Å", "log10_prefactor": 13.8}], "CH3*": [{"step": "CH3* → CH2* + H*", "rev-vdW-DF2": [-0.02, 1.47, -2.2, 0.3, 2.0], "r²SCAN+rVV10": [-0.15, 1.42, -1.6, 0.7, 2.4], "optB88-vdW": [-0.06, 1.52, -2.7, -0.1, 1.7], "RPBE": [0.11, 1.64, -4.0, -1.2, 0.8], "bonds_at_the_saddle": "C–H 1.74 Å", "log10_prefactor": 13.2}, {"step": "CH3* → CH3(g)", "rev-vdW-DF2": [2.27, 2.27, -7.6, -3.6, -0.8], "r²SCAN+rVV10": [2.11, 2.11, -5.8, -2.1, 0.4], "optB88-vdW": [2.3, 2.3, -7.8, -3.8, -1.0], "RPBE": [1.95, 1.95, -4.1, -0.8, 1.6], "log10_prefactor": 16.4}]}, "the_precursor_alone": {"about": "One dose and purge of the precursor on the clean face at 400 °C, in rev-vdW-DF2's simulation.", "gases_given_off_less_taken_up_per_nm2": {"H2(g)": 13, "CH3CCH(g)": 7.6, "C2H2(g)": 2.9, "[Cu(iPr-amd)]2(g)": -2.6, "CH3CH(CH3)NCHCH3(g)": 2.3, "C2H4(g)": 0.0063}, "left_on_each_nm2": {"N*": 8.1, "CH*": 1.0, "Al*": 0.94, "C*": 0.33, "Cu*": 0.14, "CH2C(CH2)N*": 0.088}, "one_of_its_routes": "2 CuAl2(s) + [Cu(iPr-amd)]2(g) → 4 CuAl(s) + 2 CH3CH(CH3)NCHCH3(g) + 2 CH3CCH(g) + 2 H2(g) + 2 N*", "steps": [{"step": "[Cu(iPr-amd)]2(g) → 2 Cu(iPr-amd)*", "values": "as above"}, {"step": "Cu(iPr-amd)* → Cu* + iPr-amd*", "times": "2", "values": "as above"}, {"step": "iPr-amd* → CH3CH(CH3)NCCH3* + CH3CH(CH3)N*", "times": "2", "values": "as above"}, {"step": "CH3CH(CH3)N* → CH3C(CH3)N* + H*", "times": "2", "rev-vdW-DF2": [0.84, 1.02, 3.5, 5.2, 6.4], "r²SCAN+rVV10": [0.99, 1.01, 3.6, 5.3, 6.4], "optB88-vdW": [0.78, 1.02, 3.5, 5.1, 6.3], "RPBE": [0.93, 1.08, 2.9, 4.6, 5.9], "bonds_at_the_saddle": "C–H 1.85 Å", "log10_prefactor": 14.1}, {"step": "CH3C(CH3)N* → CH3C(CH2)N* + H*", "times": "2", "rev-vdW-DF2": [0.19, 0.97, 4.6, 6.2, 7.3], "r²SCAN+rVV10": [0.13, 1.07, 3.5, 5.3, 6.5], "optB88-vdW": [0.16, 0.98, 4.5, 6.1, 7.2], "RPBE": [0.19, 0.93, 5.1, 6.5, 7.6], "bonds_at_the_saddle": "C–H 1.51 Å", "log10_prefactor": 14.7}, {"step": "CH3C(CH2)N* → CH2C(CH2)N* + H*", "times": "2", "rev-vdW-DF2": [-0.14, 1.12, 2.2, 4.0, 5.3], "r²SCAN+rVV10": [-0.02, 1.37, -0.4, 1.8, 3.4], "optB88-vdW": [-0.3, 1.01, 3.4, 4.9, 6.1], "RPBE": [-0.09, 1.13, 2.1, 3.9, 5.2], "bonds_at_the_saddle": "C–H 1.76 Å", "log10_prefactor": 13.8}, {"step": "CH2C(CH2)N* → CH2C(CH)N* + H*", "times": "2", "rev-vdW-DF2": [1.1, 1.97, -6.0, -2.6, -0.3], "r²SCAN+rVV10": [1.25, 2.06, -6.9, -3.4, -0.9], "optB88-vdW": [1.02, 1.98, -6.1, -2.7, -0.4], "RPBE": [1.09, 2.09, -7.2, -3.6, -1.1], "bonds_at_the_saddle": "C–H 1.77 Å", "log10_prefactor": 14.7}, {"step": "CH3CH(CH3)NCCH3* + H* → CH3CH(CH3)NCHCH3*", "times": "2", "rev-vdW-DF2": [0.34, 9.2, 9.9, 10.4], "r²SCAN+rVV10": [-0.97, 0.19, 10.8, 11.2, 11.5], "optB88-vdW": [-0.7, 0.39, 8.7, 9.5, 10.0], "RPBE": [-0.62, 0.35, 9.1, 9.8, 10.3], "bonds_at_the_saddle": "C–H 1.74 Å", "log10_prefactor": 12.9}, {"step": "CH3CH(CH3)NCHCH3* → CH3CH(CH3)NCHCH3(g)", "times": "2", "rev-vdW-DF2": [2.15, 2.15, -3.4, 0.5, 3.2], "r²SCAN+rVV10": [2.39, 2.39, -5.9, -1.6, 1.4], "optB88-vdW": [2.25, 2.25, -4.5, -0.4, 2.4], "RPBE": [0.86, 0.86, 10.4, 11.9, 12.9], "log10_prefactor": 19.4}, {"step": "CH2C(CH)N* → CH2CCH* + N*", "times": "2", "rev-vdW-DF2": [-0.63, 1.37, -0.3, 2.2, 3.9], "r²SCAN+rVV10": [-0.68, 1.49, -1.6, 1.1, 3.0], "optB88-vdW": [-0.69, 1.35, -0.1, 2.3, 4.0], "RPBE": [-0.62, 1.37, -0.3, 2.2, 3.9], "bonds_at_the_saddle": "C–N 2.07 Å", "log10_prefactor": 14.2}, {"step": "CH2CCH* + H* → CH3CCH*", "times": "2", "rev-vdW-DF2": [-0.21, 0.93, 3.4, 5.1, 6.3], "r²SCAN+rVV10": [-0.37, 0.97, 2.9, 4.7, 5.9], "optB88-vdW": [-0.11, 1.0, 2.6, 4.5, 5.8], "RPBE": [-0.32, 0.93, 3.4, 5.1, 6.3], "bonds_at_the_saddle": "C–H 1.70 Å", "log10_prefactor": 13.2}, {"step": "CH3CCH* → CH3CCH(g)", "times": "2", "rev-vdW-DF2": [2.21, 2.21, -5.9, -1.9, 0.8], "r²SCAN+rVV10": [2.45, 2.45, -8.5, -4.1, -1.0], "optB88-vdW": [2.25, 2.25, -6.3, -2.3, 0.6], "RPBE": [1.58, 1.58, 0.8, 3.6, 5.5], "log10_prefactor": 17.5}, {"step": "2 H* → H2*", "times": "2", "rev-vdW-DF2": [0.13, 0.76, 5.3, 6.6, 7.6], "r²SCAN+rVV10": [0.1, 0.66, 6.5, 7.6, 8.4], "optB88-vdW": [0.22, 0.9, 3.9, 5.5, 6.6], "RPBE": [0.07, 0.81, 4.8, 6.2, 7.2], "bonds_at_the_saddle": "H–H 1.10 Å", "log10_prefactor": 13.3}, {"step": "H2* → H2(g)", "times": "2", "values": "as above"}, {"step": "Cu* → Cu(s)", "times": "2", "values": "as above"}, {"step": "CuAl2(s) → CuAl(s) + Al*", "times": "2", "reaction_energy_eV": {"rev-vdW-DF2": 0.12, "r²SCAN+rVV10": 0.16, "optB88-vdW": 0.06, "RPBE": 0.08}}, {"step": "Cu(s) + Al* → CuAl(s)", "times": "2", "reaction_energy_eV": {"rev-vdW-DF2": -0.51, "r²SCAN+rVV10": -0.64, "optB88-vdW": -0.46, "RPBE": -0.46}}]}, "by_thermodynamics": {"about": "Each reactant's most favourable overall reaction by itself or with the film, whatever its rate, among the calculated solids and this network's gases, by rev-vdW-DF2's free energy at 300 °C.", "[Cu(iPr-amd)]2": {"reaction": "82/3 CuAl2(s) + [Cu(iPr-amd)]2(g) → 16/3 Al4C3(s) + 88/3 CuAl(s) + 4 AlN(s) + 17 H2(g)", "electronic energy, and free energy at 200, 300 and 400 °C with each gas at 1 bar, in eV": {"rev-vdW-DF2": [-14.04, -25.14, -26.61, -28.1], "r²SCAN+rVV10": [-17.19, -28.29, -29.75, -31.24], "optB88-vdW": [-18.0, -29.1, -30.56, -32.05], "RPBE": [-6.79, -17.88, -19.35, -20.84]}, "agreement": "The functionals agree on the sign at 300 °C, where they differ by up to 11.21 eV, or 42% of its mean size."}, "Al(CH3)3": {"reaction": "3 CuAl2(s) + Al(CH3)3(g) → Al4C3(s) + 3 CuAl(s) + 9/2 H2(g)", "electronic energy, and free energy at 200, 300 and 400 °C with each gas at 1 bar, in eV": {"rev-vdW-DF2": [-0.13, -2.18, -2.44, -2.7], "r²SCAN+rVV10": [-0.29, -2.34, -2.6, -2.87], "optB88-vdW": [-0.52, -2.57, -2.83, -3.1], "RPBE": [1.31, -0.74, -1.0, -1.27]}, "agreement": "The functionals agree on the sign at 300 °C, where they differ by up to 1.83 eV, or 83% of its mean size."}, "H2": "none"}, "decomposition_in_the_gas": {"method": "Single points in Gaussian bases in our DFT code, on PBE0-D3(BJ) structures, for the single steps that a search with the learned potential OrbMol-v2 found likeliest. Saddles have transition-state theory's rates, and bonds that break without one a ceiling, from rejoining at every collision. The rates are for 10 Pa of the vapour in 100 Pa of N2, and are forward ones alone, so less is lost where the products rejoin. Surfaces, chains and routes of several steps aren't counted, and can be far faster. Against 5 measured rates of silanes' and aluminium alkyls' eliminations at high pressure, the rates were off by a mean factor of 18.1 in ωB97M-V, 19.8 in PBE0-D3(BJ) and 86.0 in r²SCAN-D4. As free-energy barriers, in ωB97M-V, 8 differences between them of over 0.2 eV (0.68 on average) were 29% off, and 100% had the right sign. So ωB97M-V missed our pass mark (tenfold, with differences under 50% off and 85% right in sign). No transition metal's rate was checked, nor the slowing at low pressure. These rates aren't in the simulation.", "[Cu(iPr-amd)]2": {"fastest_at_400_°C": "Cu(iPr-amd) → CuH + CH3CH(CH3)NC(CH3)NC(CH3)CH3", "doubts": ["These are the rates of the route through single Cu(iPr-amd) alone, and neither the vapour's rate nor a ceiling on it: at 300 °C it's mostly oligomers, which may decompose far faster by themselves."], "log10 of the calculated channels' forward rate per second at 200, 300 and 400 °C": {"ωB97M-V": [-9.6, -4.2, -0.9], "PBE0-D3(BJ)": [-11.1, -5.0, -1.5], "r²SCAN-D4": [-12.3, -6.6, -3.1], "ωB97M(2)": [-13.4, -6.9, -2.8]}, "notes_on_the_results": {"doubts": ["The splitting of Cu2(iPr-amd)2 isn't counted as decomposition. In ωB97M-V, under 0.1% of the formula units in 10 Pa are single Cu(iPr-amd) at 100 °C, and under 0.1% at 400 °C. The total lacks their reactions with each other, and the oligomers' own channels."]}}, "Al(CH3)3": {"fastest_at_400_°C": "Al(CH3)3 → Al(CH3)2 + CH3", "log10 of a ceiling on the calculated channels' forward rate per second at 200, 300 and 400 °C": {"ωB97M-V": [-21.6, -14.8, -9.9], "PBE0-D3(BJ)": [-18.9, -12.6, -8.1], "r²SCAN-D4": [-17.6, -11.4, -7.1], "ωB97M(2)": [-21.1, -14.3, -9.6], "CCSD(T)": [-20.3, -13.7, -9.0]}}, "H2": {"fastest_at_400_°C": "H2 → 2 H", "log10 of a ceiling on the calculated channels' forward rate per second at 200, 300 and 400 °C": {"ωB97M-V": [-39.8, -31.6, -25.8], "PBE0-D3(BJ)": [-38.0, -30.1, -24.5], "r²SCAN-D4": [-39.4, -31.3, -25.6], "ωB97M(2)": [-39.8, -31.6, -25.8], "CCSD(T)": [-40.2, -31.9, -26.1]}}}}, "simulated_growth": {"about": "Simulated every 25 °C. Growth is the metal's atoms a nm² in the last cycle, and counts from 0.15. It's unlimited, as in chemical vapour deposition, if it's over 30 or if a dose of the precursor by itself still deposits over a quarter as much after 200 to 1,900 s of it, on the shared steps, which lack any traps or routes that this cycle's add. That deposit may then still be changing, by tenfold or more. What one reactant deposits otherwise is named at about that share, and etching is a net loss of the metal. Such rates assume an endless supply of gas. Self-limited growth needn't be saturated, since the cycle may clear the residues that stop a reactant by itself. A window is where growth is self-limited, the metal's share of the deposit is within 9 at.% of the film's, the precursor doesn't go on depositing with its residues, and no foreign solid is named. One is named only if it's favoured at the end of every dose (in unlimited growth, of the precursor's), among the elements and the incomplete set of compounds, nearly all binary, that were calculated. The face also has to hold over one atom a nm² of each of its foreign elements, even if only in whole ligands, so a solid may be favoured within a window too. Of several, the one that gains most for each of its atoms is named, though another may be more stable. All four functionals put every checked deposition from a halide, a carbonyl or RuO4 too far uphill, by about half of its enthalpy's mean size, so a lack of growth, or etching, may be false even where they agree.", "doubt": "As the precursor lands, a ligand already lets go of much of its hold on the metal, so its binding includes that, and its first barriers aren't those of the whole molecule. Whether a search finds such a form is partly chance, and can make similar precursors' binding differ by over 2 eV. The precursor's carbon has no sink in the model's main runs, so any that stays shuts the face, and limits the growth by assumption. A lack of deposition by the precursor alone, or a window's upper end, is therefore no sign that it's stable. In the other limit, if its carbon can also become graphite with no barrier, which may be too easy, the precursor alone still stops up to 650 °C in rev-vdW-DF2. Other residues, or fragments that don't reach bare C, can still shut the face, so that is no sign of stability either. Near or below the simulated amounts of N*, DFT's layers rebuild the face or react, so their saturation is unsure, and a real face may go on reacting.", "rev-vdW-DF2": {"outcomes": {"50 to 100 °C": "no growth of CuAl2, with solid AlN favoured", "125 to 250 °C": "no growth of CuAl2, with solid C favoured", "275 to 350 °C": "no growth of CuAl2, with solid AlN favoured", "375 to 550 °C": "the cycles deposit an excess of the co-reactant's metal, with solid AlN favoured", "575 °C": "the cycles deposit an excess of the co-reactant's metal, with solid AlN favoured; the co-reactant by itself, from the clean face, goes on depositing its own metal", "600 to 650 °C": "the cycles deposit an excess of the co-reactant's metal, off the film's composition, with solid AlN favoured; the co-reactant by itself, from the clean face, goes on depositing its own metal"}, "°C": [100, 150, 200, 250, 300, 350, 400], "Cu in a cycle": [0, 0, 0, 0.0062, 0.017, 0.048, 0], "Al in a cycle": [0, 0, -0.0056, 0, 0.075, 0.19, 3.6], "Cu from the precursor alone, with no sink for its carbon": [0, 0, 0, 0, 0.011, 0, 0], "Cu from the precursor alone, if its residues can form solids, and its carbon graphite, with no barrier": [0, 0, 0, 0, 0.011, 0, 0], "still_changing_in_the_last_cycle": "150 and 275 to 350 °C", "earlier_cycles_that_did_grow_where_the_last_doesn't,_if_ten_or_more": {"300 °C": 27, "325 °C": 62, "350 °C": 69}, "C left in broken ligands by its first dose": [13, 13, 12, 12, 12, 9.6, 1.8], "at_350_°C_where_the_cycles_give_no_growth": {"left_on_each_nm2": {"N*": 11, "Al*": 10}, "most_limiting_step": "None was confirmed. Making 2 CH* → C2H2* ten times faster both ways raises the growth a few cycles later from 0.036 to 0.3, the most of 13 tried that pile up no residue, but that gain fades. Over the last 20 of 200 more cycles the mean growth is 0.0029 with that haste, and 0.0053 without. No other step was followed so long."}}, "r²SCAN+rVV10": {"outcomes": {"50 to 175 °C": "no growth of CuAl2, with solid AlN favoured", "200 to 250 °C": "no growth of CuAl2, with solid C favoured", "275 to 300 °C": "growth, off the film's composition, with solid AlN favoured; the co-reactant by itself, from the clean face, goes on depositing its own metal", "325 °C": "growth, with solid AlN favoured; the co-reactant by itself, from the clean face, goes on depositing its own metal", "350 °C": "growth, off the film's composition, with solid AlN favoured; the co-reactant by itself, from the clean face, goes on depositing its own metal", "375 to 650 °C": "the cycles deposit an excess of the co-reactant's metal, with solid AlN favoured; the co-reactant by itself, from the clean face, goes on depositing its own metal"}, "°C": [100, 150, 200, 250, 300, 350, 400], "Cu in a cycle": [0, 0, 0, 0.043, 0.82, 0.83, 0.007], "Al in a cycle": [0, -0.0089, 0, 0.046, 0.89, 8.3, 69], "Cu from the precursor alone, with no sink for its carbon": [0, 0, 0, 0, 0, 0.021, 0], "Cu from the precursor alone, if its residues can form solids, and its carbon graphite, with no barrier": [0, 0, 0, 0, 0, 0.022, 0], "atoms from Al(CH3)3 alone, in one dose after a long exposure of the clean face": [0, 0, 0, 0.024, 0.72, 8.2, 65], "still_changing_in_the_last_cycle": "225, 300 and 350 to 400 °C", "where_the_film_loses_almost_only_Al,_which_can't_last": "150 °C", "C left in broken ligands by its first dose": [14, 13, 13, 12, 12, 11, 7.9], "at_250_°C_where_the_cycles_give_no_growth": {"left_on_each_nm2": {"CH2C(CH2)N*": 3.6, "Al*": 2.3, "CH2*": 0.43, "N*": 0.37}, "most_limiting_step": "Al* + iPr-amd* → Al(iPr-amd)*, in the dose and purge of [Cu(iPr-amd)]2. Its barrier on the bare face is 0.77 eV. Made ten times faster both ways, it raises the growth a few cycles later from 0.043 to 0.19, the most of 10 tried that pile up no residue. Over the last 20 of 200 more cycles the mean growth is 0.078 with that haste, and 0.043 without."}}, "optB88-vdW": {"outcomes": {"50 to 125 °C": "no growth of CuAl2, with solid AlN favoured", "150 to 250 °C": "no growth of CuAl2, with solid C favoured", "275 to 325 °C": "no growth of CuAl2, with solid AlN favoured", "350 to 375 °C": "no growth of CuAl2, with solid AlN favoured; the co-reactant by itself, from the clean face, goes on depositing its own metal", "400 to 625 °C": "the cycles deposit an excess of the co-reactant's metal, with solid AlN favoured; the co-reactant by itself, from the clean face, goes on depositing its own metal", "650 °C": "the cycles deposit an excess of the co-reactant's metal, off the film's composition, with solid AlN favoured; the co-reactant by itself, from the clean face, goes on depositing its own metal"}, "°C": [100, 150, 200, 250, 300, 350, 400], "Cu in a cycle": [0, 0, -0.0081, -0.0091, 0.032, 0.057, 0], "Al in a cycle": [0, -0.0081, -0.018, -0.038, 0.059, 0.29, 2.8], "Cu from the precursor alone, with no sink for its carbon": [0, 0, 0, 0, 0.011, 0, 0], "Cu from the precursor alone, if its residues can form solids, and its carbon graphite, with no barrier": [0, 0, 0, 0, 0.011, 0, 0], "atoms from Al(CH3)3 alone, in one dose after a long exposure of the clean face": [0, 0, 0, 0, 0, 0.28, 2.8], "still_changing_in_the_last_cycle": "175 and 275 to 375 °C", "earlier_cycles_that_did_grow_where_the_last_doesn't,_if_ten_or_more": {"300 °C": 16, "325 °C": 45, "350 °C": 83, "375 °C": 49}, "C left in broken ligands by its first dose": [13, 13, 12, 12, 11, 9.1, 1.8], "at_375_°C_where_the_cycles_give_no_growth": {"left_on_each_nm2": {"Al*": 12, "N*": 11}, "most_limiting_step": "None was confirmed. Making CH* + C* → CHC* ten times faster both ways raises the growth a few cycles later from 0.0038 to 0.075, the most of 21 tried that pile up no residue, but that gain fades. Over the last 20 of 200 more cycles the mean growth is 0.0013 with that haste, and 0.0011 without. No other step was followed so long."}}, "RPBE": {"outcomes": {"50 to 75 °C": "no growth of CuAl2, with solid AlN favoured", "100 to 225 °C": "no growth of CuAl2, with solid C favoured", "250 to 275 °C": "no growth of CuAl2, with solid AlN favoured", "300 to 325 °C": "no growth of CuAl2, with solid AlN favoured; the co-reactant by itself, from the clean face, goes on depositing its own metal", "350 to 650 °C": "the cycles deposit an excess of the co-reactant's metal, with solid AlN favoured; the co-reactant by itself, from the clean face, goes on depositing its own metal"}, "°C": [100, 150, 200, 250, 300, 350, 400], "Cu in a cycle": [0, 0, 0, 0.048, 0, 0, 0.0095], "Al in a cycle": [0, 0, 0, 0.029, 0.25, 1.6, 2.2], "Cu from the precursor alone, with no sink for its carbon": [0.0096, 0, 0, 0, 0.013, 0, 0], "Cu from the precursor alone, if its residues can form solids, and its carbon graphite, with no barrier": [0.0096, 0, 0, 0, 0.013, 0, 0], "atoms from Al(CH3)3 alone, in one dose after a long exposure of the clean face": [0, 0, 0, 0.011, 0.26, 1.5, 2.1], "still_changing_in_the_last_cycle": "250 to 300 and 475 to 525 °C", "earlier_cycles_that_did_grow_where_the_last_doesn't,_if_ten_or_more": {"275 °C": 27, "300 °C": 21, "325 °C": 11}, "C left in broken ligands by its first dose": [12, 11, 10, 10, 9.8, 7.8, 1.6], "at_325_°C_where_the_cycles_give_no_growth": {"left_on_each_nm2": {"N*": 10, "Al*": 10, "CH*": 0.33}, "most_limiting_step": "Cu(iPr-amd)* → Cu* + iPr-amd*, in the dose and purge of [Cu(iPr-amd)]2. Its barrier on the bare face is 0.77 eV. Made ten times faster both ways, it raises the growth a few cycles later from 0.0003 to 0.00099, the most of 17 tried that pile up no residue. Over the last 20 of 200 more cycles the mean growth is 0.00092 with that haste, and 0.00026 without. It makes a bare adatom, which real growth may not need."}}, "rev-vdW-DF2, if every adsorbate crowds every other": {"50 to 200 °C": "no growth of CuAl2, with solid AlN favoured", "225 to 250 °C": "no growth of CuAl2, with solid C favoured", "275 to 425 °C": "no growth of CuAl2, with solid AlN favoured", "450 to 650 °C": "no growth of CuAl2, with solid AlN favoured; the co-reactant by itself, from the clean face, goes on depositing its own metal"}}, "one_simulated_cycle": {"about": "Cycle 100 of rev-vdW-DF2's simulation at 400 °C, on each nm². Only the largest amounts are given.", "doses": [{"dose": "[Cu(iPr-amd)]2", "gases_given_off_less_taken_up": {}, "left_after_its_purge": {"Al*": 11, "N*": 11}, "change_in_solids": {}}, {"dose": "Al(CH3)3", "gases_given_off_less_taken_up": {"CH3(g)": 11, "Al(CH3)3(g)": -3.7, "AlH(CH3)2(g)": 0.071}, "left_after_its_purge": {"Al*": 11, "N*": 11}, "change_in_solids": {"Al(s)": 3.6}}, {"dose": "H2", "gases_given_off_less_taken_up": {"H2(g)": -0.012, "C2H2(g)": 0.011}, "left_after_its_purge": {"Al*": 11, "N*": 11}, "change_in_solids": {}}]}, "simulated_window_up_to_400_°C": {"rev-vdW-DF2": "none", "r²SCAN+rVV10": "none", "optB88-vdW": "none", "RPBE": "none", "agreement": "No functional has one.", "rev-vdW-DF2, if every adsorbate crowds every other": "none"}}